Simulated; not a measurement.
{"formula": "Pd3HgH", "space_group": "Pm-3m", "property": "electric field gradients and quadrupole couplings", "method": {"name": "r²SCAN", "program": "our DFT code", "known_error": "In our tests on 74 crystals, 83 quadrupole couplings of various elements lay typically 10% from the measured ones, and within 25% four times in five, though small ones can be far off."}, "notes": ["The gradients are for atoms at rest. Vzz is the tensor's principal value of largest size. A coupling is the size of eQVzz/h, for the isotope's tabulated quadrupole moment Q (Stone, IAEA, INDC(NDS)-0833, 2021).", "Spin–orbit coupling is left out, which can move the gradients at and beside Hg. In our tests it moved some heavy elements' by next to nothing, and Bi's in Bi₂Se₃ by over half.", "The gradient at Pd is what is left of large parts that cancel. In our repeats of gradients over 0.3 × 10²¹ V/m² that passed our other checks, our DFT code's and VASP's sizes differed by over a quarter at 3 of 36 sites of Pd and 12 of 55 of Pt.", "Our tests had no ²H."], "structure": {"cell": {"a": 4.058}, "sites": [["Pd", "3c", 0, 0.5, 0.5], ["Hg", "1a", 0, 0, 0], ["H", "1b", 0.5, 0.5, 0.5]], "relaxed_in": "r²SCAN", "starting_structure": "a calculated one, made by putting other elements into a structure from the Materials Project or the Crystallography Open Database and relaxing it with the learned potential PET-OMat"}, "values": {"sites": {"Pd": {"Vzz_1e21_V_per_m2": -2.31, "asymmetry": 0.0, "Vzz_axis": "along ⟨100⟩ (towards a neighbouring H)", "isotope": "105Pd", "quadrupole_coupling_size_MHz": 36.8, "highest_NQR_line_MHz": 11.0}, "Hg": {"Vzz_1e21_V_per_m2": 0.0}, "H": {"Vzz_1e21_V_per_m2": 0.0}}}, "ground_state": {"method": "r²SCAN", "program": "our DFT code", "energy_above_hull_meV_per_atom": 0, "magnetic_order": "none"}, "notes_on_the_results": {"notes": ["Among the atoms of Pd, Vzz lies along 3 different directions.", "By Löwdin's projections, Pd's d orbitals hold 9.48 electrons, and dxy + dx²−y² − (dxz + dyz)/2 − dz² is +0.09, with z along the axis of Vzz. These counts move charge from anions to cations, so they compare only between sites with like neighbours, and to about 0.03 electron. A positive imbalance makes Vzz more positive, but uneven p orbitals, which aren't counted, often outweigh it."]}, "run_times": {"this_property": ["Our DFT code, r²SCAN single point with electric field gradients, 2 runs (5 atoms): 3 s (2,916 k-points) and 5 s (5,488 k-points) on 4 vCPUs (AMD EPYC).", "Our DFT code, r²SCAN single point (5 atoms, 1,372 k-points): 2 s on 4 vCPUs (AMD EPYC).", "Together these used 40 vCPU-seconds."]}}